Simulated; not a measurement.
{"formula": "Na3Ba3As2P", "space_group": "P-62m", "property": "effective masses", "method": {"name": "r²SCAN+rVV10 without spin–orbit coupling or phonons, as the bare bands' conductivity masses, averaged over each edge's carriers at 300 K", "program": "The DFT code and BoltzTraP2 26.3.1", "known_error": "In our tests against HSE06 with spin–orbit coupling, r²SCAN's mean masses were 8% off for the electrons of 12 semiconductors and 13% off for the holes of nine, which were mostly too light."}, "notes": ["A carrier's mass is the harmonic mean over directions.", "The distance to the next band is the least at one k-point, among the states within 0.1 eV of the edge.", "The remaining notes are on the crystal's structure and ground state.", "The gap in r²SCAN+rVV10 is typically 20 to 30% too narrow, by our tests."], "structure": {"cell": {"a": 8.016, "c": 4.739}, "sites": [["Na", "3f", 0.2387, 0, 0], ["Ba", "3g", 0.5903, 0, 0.5], ["As", "2c", "1/3", "2/3", 0], ["P", "1b", 0, 0, 0.5]], "relaxed_in": "r²SCAN+rVV10", "starting_structure": "a calculated one, made by putting other elements into a structure from the Materials Project or the Crystallography Open Database and relaxing it with the learned potential PET-OMat"}, "values": {"electron_mass_mₑ": 0.4, "electron_masses_by_direction_mₑ": {"in the ab plane": 0.58, "along c": 0.25}, "electron_density_of_states_mass_mₑ": 0.39, "effective_density_of_conduction_states_at_300_K_per_cm3": 6.1e+18, "conduction_bottom_at": "Γ", "distance_to_the_next_conduction_band_eV": 0.34, "hole_mass_mₑ": 0.4, "hole_masses_by_direction_mₑ": {"in the ab plane": 0.95, "along c": 0.19}, "hole_density_of_states_mass_mₑ": 0.51, "effective_density_of_valence_states_at_300_K_per_cm3": 9.3e+18, "valence_top_at": "Γ", "distance_to_the_next_valence_band_eV": 0.31}, "ground_state": {"method": "r²SCAN+rVV10", "program": "dft", "energy_above_hull_meV_per_atom": 5, "magnetic_order": "none"}, "run_times": {"this_property": ["r²SCAN+rVV10 single point with band energies, 3 runs (9 atoms, 45 k-points): from 21 s (bands at 25 k-points) to 34 s (bands at 49 k-points) on 4 vCPUs (Intel Xeon), summing to 80 s.", "r²SCAN+rVV10 single point with band energies, 3 runs (9 atoms, 45 k-points): from 12 s (bands at 320 k-points) to 22 s (bands at 64 k-points) on 16 vCPUs, summing to 52 s.", "BoltzTraP2, band interpolation and Boltzmann transport (9 atoms, 5 bands, 155 irreducible k-points): 14 s on 4 vCPUs (AMD EPYC).", "Together these used 20 vCPU-minutes."]}}